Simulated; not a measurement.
{"material": "amorphous Si₅₅B₂₃Al₂₂ oxide", "nominal_atomic_percent": {"Al": 7.93, "B": 8.29, "O": 63.96, "Si": 19.82}, "how_its_cells_were_made": "The learned potential PET-MAD-S 1.6 cooled 6 melts of about 99 atoms (starting temperature 4300 to 4500 K) at 120 K/ps, with its pressure corrected to DFT's, to 45% of their starting temperature, and then to 300 K in a few ps. VASP, in r²SCAN+rVV10 without spin, then relaxed each glass's atoms and volume at 0 K. Springs kept the hot anions from pairing. So fast a quench leaves more disorder than a real glass has, and the composition may really crystallise or unmix.", "cell": "Number 5 of 6. One cell's values scatter about the glass's.", "atoms_in_the_cell": {"Al": 8, "B": 8, "O": 62, "Si": 19}, "structure": {"method": "A learned potential's quench, last relaxed in r²SCAN+rVV10 by our DFT code.", "cubic_cell_side_angstrom": 11.132, "positions_angstrom": {"Al": [[0.69, 10.45, 4.15], [8.84, 1.99, 0.39], [0.28, 7.6, 4.99], [9.21, 7.0, 7.19], [7.03, 3.81, 9.23], [5.17, 5.63, 9.91], [8.92, 1.91, 8.78], [4.2, 11.13, 7.73]], "B": [[1.9, 0.86, 5.96], [10.64, 4.1, 1.43], [1.95, 5.26, 4.22], [9.63, 10.65, 9.97], [6.35, 1.59, 1.05], [9.95, 5.97, 3.13], [0.05, 9.05, 8.58], [5.24, 5.67, 3.71]], "O": [[5.04, 9.6, 10.23], [10.28, 9.91, 3.61], [3.98, 10.0, 1.43], [0.35, 5.26, 9.23], [0.43, 7.24, 0.01], [10.27, 2.94, 8.5], [10.43, 5.34, 2.07], [7.34, 1.38, 5.78], [0.82, 0.64, 5.25], [2.68, 8.32, 10.39], [1.27, 9.1, 5.23], [10.71, 7.76, 8.76], [2.34, 2.07, 6.35], [8.36, 0.45, 7.99], [6.96, 5.54, 9.52], [7.99, 2.75, 10.16], [2.02, 5.22, 2.86], [8.64, 9.85, 10.45], [9.69, 3.19, 1.27], [1.86, 10.53, 2.9], [3.31, 8.1, 6.2], [5.75, 8.44, 5.34], [2.15, 8.14, 1.82], [7.77, 6.87, 5.87], [2.56, 5.9, 0.42], [10.67, 10.15, 9.2], [3.57, 9.52, 8.22], [7.99, 8.51, 3.86], [4.63, 7.11, 9.22], [1.11, 9.19, 7.76], [7.27, 7.68, 10.94], [6.58, 6.0, 3.76], [10.17, 7.83, 6.09], [7.62, 1.19, 1.27], [4.85, 4.62, 2.97], [3.78, 8.89, 3.73], [0.78, 3.91, 0.95], [0.66, 4.17, 6.81], [3.36, 3.55, 1.19], [6.62, 9.71, 1.19], [5.96, 2.86, 1.38], [5.26, 5.22, 0.43], [1.29, 6.26, 4.84], [7.63, 3.06, 7.78], [8.09, 7.61, 8.38], [7.85, 9.76, 6.14], [7.36, 4.13, 5.43], [3.17, 4.05, 7.59], [5.42, 0.78, 0.43], [9.53, 5.33, 7.49], [2.77, 10.91, 6.43], [5.22, 3.91, 9.11], [4.03, 1.56, 8.47], [2.49, 4.22, 4.94], [9.63, 0.87, 10.28], [5.81, 10.95, 7.23], [9.13, 5.42, 4.05], [10.36, 7.34, 3.37], [5.33, 2.96, 6.62], [9.32, 6.2, 10.34], [4.33, 6.4, 4.43], [9.05, 8.68, 1.54]], "Si": [[10.73, 4.38, 8.02], [2.92, 9.42, 2.47], [4.28, 7.95, 4.92], [5.26, 10.31, 0.54], [7.88, 9.03, 0.48], [2.11, 3.67, 6.4], [7.35, 8.46, 5.33], [2.16, 4.62, 1.38], [10.82, 6.57, 9.89], [6.92, 2.85, 6.32], [4.01, 8.58, 9.49], [4.89, 4.04, 1.46], [7.72, 5.56, 4.8], [4.38, 3.03, 7.95], [7.34, 0.04, 6.81], [7.94, 6.83, 9.75], [9.39, 8.71, 3.1], [1.99, 7.41, 0.4], [2.26, 9.28, 6.63]]}}, "density": {"method": "The volume that VASP's r²SCAN+rVV10 gave after the learned potential's quench.", "known_error": "It was 4% from the measured density (root mean square) in 45 oxide glasses and dense films.", "g_per_cm3": 2.2}, "thermal_conductivity": {"method": "Calculated by the harmonic theory of Allen and Feldman, in r²SCAN+rVV10 without spin, by our plane-wave PAW DFT code. That relaxed the cell's atoms again at its volume, to 0.003 eV/Å, and found its force constants by perturbation theory, at 500 eV and Γ. They were interpolated to 4×4×4 wavevectors, with the long-ranged forces of the Born charges. A mode's diffusivity sums its couplings to the others by the heat flux, and we gave that sum's delta function a Gaussian's standard deviation of 1.6 meV, which is four spacings of the lower half of the modes. The modes have Bose–Einstein statistics, and the structure is frozen at every temperature. Anharmonicity, the long free paths of sound waves, any electrons' heat and a film's interfaces are left out.", "known_error": "It usually reads low, and it failed its check on films. For about 55 bulk oxide glasses at room temperature, it gave a median 0.8 of the measured value, and 0.65 to 1.1 for eight in ten. About a quarter of those were measured as diffusivities, which we multiplied by our own heat capacities. For 19 oxide and nitride films the median was 0.8 too, but that range was 0.5 to 1.6, and it predicted the changes between one laboratory's films no better than assuming none. In–Zn and In–Ga–Zn oxides read 0.45 to 0.75, and no oxide of Hf or Zr could be checked. Other temperatures are nearly unchecked, and the cold values can be much lower still, as Si₃N₄'s was at 100 K.", "at_300_k_w_per_m_k": 0.818, "along_x_y_and_z_at_300_k_w_per_m_k": [0.872, 0.878, 0.705], "by_temperature_w_per_m_k": {"100 K": 0.392, "150 K": 0.553, "200 K": 0.668, "250 K": 0.753, "300 K": 0.818, "400 K": 0.908, "500 K": 0.964, "600 K": 1.0}}, "dielectric_response": {"method": "Perturbation theory in r²SCAN+rVV10 by our DFT code, on a shifted 2×2×2 mesh, with the ions' part from the harmonic modes at Γ. One soft mode can dominate that part in a cell.", "known_error": "These weren't themselves checked against measurements. In 356 oxide cells both constants were a median 2% above those of a method in VASP, whose static constant erred by about 25% against measured oxides. That one was 1.6 to 1.8 times too high for five of nine films with much La or Zr, and only 0.4 to 0.6 of the four highest measured constants, those of Nb₂O₅, SrTa₂O₆, LaLuO₃ and a bismuth borate.", "electronic_dielectric_constant": 2.2, "static_dielectric_constant": 4.76, "mean_born_charges_e": {"Al": 2.64, "B": 2.32, "O": -1.63, "Si": 3.24}}, "run_times": ["r²SCAN+rVV10 relaxation, perturbation theory with a field and Allen–Feldman sums in our DFT code (97 atoms): 341 s on 16 vCPUs (AMD EPYC)."]}